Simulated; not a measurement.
{"material": "amorphous Sc₀.₇Mg₀.₃O₁.₃₅ on SiGe₃", "family": "amorphous insulators on silicon, germanium and other cubic channels", "design": {"channel": "SiGe3", "host": "Sc", "guest": "Mg", "share": 0.3, "nitrogen": 0}, "what": "one periodic stack of amorphous Sc₀.₇Mg₀.₃O₁.₃₅ and SiGe₃(001), with two interfaces", "formula": "Mg17Sc40Ge64O93Si24", "method": "A stack is periodic, with two abrupt interfaces on SiGe₃(001), and has no native oxide, interlayer, hydrogen or fixed charge. The insulator has just enough extra anions to take the electrons of the faces' cut bonds. The channel is an unstrained, ordered cell of eight atoms, and not a random alloy. The insulator was melted and quenched between the faces by the learned potential PET-MAD, with every mass set to 25 u, under restraints that keep the channel whole, its back bonds free of anions, the anions apart and the film unpolarised. Then r²SCAN relaxed it for up to about eight steps at one k-point, with the channel's inner planes held, and lined up the two sides by the potentials at their atoms. The insulator's edges are medians over 6 cells of the glass alone, which PET-MAD quenched and r²SCAN relaxed. They are from PBE0 with 1/ε∞ of exact exchange, in one snapshot of PET-MAD's zero-point and 300 K vibrations. The channel's edges are HSE06's at r²SCAN's lattice, with the valence edge raised as spin–orbit coupling raises r²SCAN's. The code is our DFT code, but for the channel's lattice and spin–orbit shift and the glass's ε∞, which are VASP's.", "check_against_measurements": {"summary": "This method failed its check, against internal photoemission from one group on 12 channels and photoemission from seven groups on silicon. Between channels, a change in the insulator's conduction edge over the channel's valence edge was 0.68 eV off (root mean square), where 0.5 was allowed and predicting no change gives 0.70. A change of insulator was 0.69 eV off for electrons, against 0.64, and 0.87 for holes, against 0.92. Without silica, both were about twice as far off as predicting no change. Against internal photoemission, the conduction edges of insulators other than silica lay 0.5 eV too low on silicon, on average, and 0.5 eV too high on germanium. Barriers for holes were 0.7 eV too high on average, and Al₂O₃'s and HfO₂'s on silicon 0.9 to 2.3 eV too high. Nine of the alloy channels weren't compared, SiGe among them. The channel's gap, which the barrier for electrons subtracts, is unchecked, as are the density, the permittivity and the bonds.", "properties": {}}, "caveats": ["The potential feels no long-range field, and it sets where the ions near the interface end up, and so the interface's dipole. Melting eight pairs again in r²SCAN moved their mean barriers by up to 0.7 eV, and the standard errors leave that out.", "A stack has a gap if r²SCAN gives it over 0.3 eV at its one k-point. The others are averaged in, and the mean is unsound if they are the majority.", "By our own rule, a cell is partly crystallised if its cations' strongest Bragg peak is over half a perfect crystal's. Glassy ones have 0.15 to 0.4 of it, and some lie between.", "The hybrid's gaps of these glasses can miss those of real films by about 2 eV either way. Silica's is 9.9 eV against a measured 8.9 (Afanas'ev and Stesmans, 2000)."], "this_stack": {"electron_barrier_ev": 2.607, "hole_barrier_ev": 2.42, "r2scan_gap_at_one_k_point_ev": 1.186}, "mean_of_all_stacks": {"electron_barrier_ev": 2.431, "hole_barrier_ev": 2.596, "percent_with_a_gap": 90.0}, "partly_crystallised": false, "strongest_bragg_peak_of_the_cations": 0.213, "mean_atom_of_the_channel_faces": {"bonds_to_insulator_anions": 2.0, "bonds_to_insulator_cations": 0.062, "bonds_along_the_face": 0.0, "share_with_under_four_bonds": 0.0}, "largest_force_left_ev_angstrom": 0.092, "quench_ps": 14.4, "structure_from_learned_potential": {"lattice_angstrom": [[11.229, 0.0, 0.0], [0.0, 11.229, 0.0], [0.0, 0.0, 31.279]], "sites_fractional": [["Ge", 0.992, 0.9718, 0.4558], ["Ge", 0.2688, 0.2846, 0.4395], ["Ge", 0.9854, 0.474, 0.4492], ["Ge", 0.2653, 0.7684, 0.4555], ["Ge", 0.4763, 0.9822, 0.4482], ["Ge", 0.7661, 0.2601, 0.4439], ["Ge", 0.4939, 0.4825, 0.4516], ["Ge", 0.762, 0.7597, 0.4473], ["Ge", 0.3682, 0.12, 0.4012], ["Ge", 0.3731, 0.624, 0.4086], ["Ge", 0.8832, 0.1124, 0.4061], ["Ge", 0.8746, 0.6186, 0.4044], ["Si", 0.1225, 0.3845, 0.3985], ["Si", 0.1287, 0.8729, 0.4065], ["Si", 0.6273, 0.3773, 0.4026], ["Si", 0.6263, 0.8798, 0.4051], ["Si", 0.2427, 0.9961, 0.3592], ["Si", 0.2517, 0.5063, 0.3593], ["Si", 0.7497, 0.9997, 0.3606], ["Si", 0.7484, 0.4993, 0.3592], ["Ge", 0.0006, 0.2465, 0.3596], ["Ge", 0.0036, 0.7492, 0.3612], ["Ge", 0.5014, 0.2492, 0.3596], ["Ge", 0.5004, 0.7504, 0.3619], ["Ge", 0.1264, 0.1236, 0.3141], ["Ge", 0.3736, 0.3764, 0.3141], ["Ge", 0.1264, 0.6236, 0.3141], ["Ge", 0.3736, 0.8764, 0.3141], ["Ge", 0.6264, 0.1236, 0.3141], ["Ge", 0.8736, 0.3764, 0.3141], ["Ge", 0.6264, 0.6236, 0.3141], ["Ge", 0.8736, 0.8764, 0.3141], ["Ge", 0.0014, 0.9986, 0.2682], ["Ge", 0.2486, 0.2514, 0.2682], ["Ge", 0.0014, 0.4986, 0.2682], ["Ge", 0.2486, 0.7514, 0.2682], ["Ge", 0.5014, 0.9986, 0.2682], ["Ge", 0.7486, 0.2514, 0.2682], ["Ge", 0.5014, 0.4986, 0.2682], ["Ge", 0.7486, 0.7514, 0.2682], ["Ge", 0.3736, 0.1236, 0.2234], ["Ge", 0.3736, 0.6236, 0.2234], ["Ge", 0.8736, 0.1236, 0.2234], ["Ge", 0.8736, 0.6236, 0.2234], ["Si", 0.1264, 0.3764, 0.2234], ["Si", 0.1264, 0.8764, 0.2234], ["Si", 0.6264, 0.3764, 0.2234], ["Si", 0.6264, 0.8764, 0.2234], ["Si", 0.2486, 0.9986, 0.1795], ["Si", 0.2486, 0.4986, 0.1795], ["Si", 0.7486, 0.9986, 0.1795], ["Si", 0.7486, 0.4986, 0.1795], ["Ge", 0.0014, 0.2514, 0.1795], ["Ge", 0.0014, 0.7514, 0.1795], ["Ge", 0.5014, 0.2514, 0.1795], ["Ge", 0.5014, 0.7514, 0.1795], ["Ge", 0.1264, 0.1236, 0.1346], ["Ge", 0.3736, 0.3764, 0.1346], ["Ge", 0.1264, 0.6236, 0.1346], ["Ge", 0.3736, 0.8764, 0.1346], ["Ge", 0.6264, 0.1236, 0.1346], ["Ge", 0.8736, 0.3764, 0.1346], ["Ge", 0.6264, 0.6236, 0.1346], ["Ge", 0.8736, 0.8764, 0.1346], ["Ge", 0.0039, 0.994, 0.089], ["Ge", 0.2566, 0.248, 0.0867], ["Ge", 0.0002, 0.497, 0.0852], ["Ge", 0.2568, 0.7465, 0.09], ["Ge", 0.5024, 0.9972, 0.0881], ["Ge", 0.7497, 0.2564, 0.0857], ["Ge", 0.508, 0.4918, 0.0859], ["Ge", 0.758, 0.7471, 0.0861], ["Ge", 0.3876, 0.1237, 0.0397], ["Ge", 0.3768, 0.6186, 0.0443], ["Ge", 0.8789, 0.1221, 0.0451], ["Ge", 0.8791, 0.6226, 0.0349], ["Si", 0.1366, 0.3761, 0.0422], ["Si", 0.1376, 0.8719, 0.0469], ["Si", 0.634, 0.38, 0.0343], ["Si", 0.6335, 0.8791, 0.0447], ["Si", 0.2433, 0.0052, 0.0031], ["Si", 0.242, 0.5142, 0.9987], ["Si", 0.7371, 0.0187, 0.0018], ["Si", 0.7362, 0.5236, 0.986], ["Ge", 0.0332, 0.2223, 0.0006], ["Ge", 0.0467, 0.7334, 0.9965], ["Ge", 0.5281, 0.2273, 0.9881], ["Ge", 0.5225, 0.7359, 0.0025], ["O", 0.0292, 0.7887, 0.7623], ["Sc", 0.3044, 0.5777, 0.7019], ["Sc", 0.136, 0.0224, 0.9186], ["Sc", 0.2648, 0.0563, 0.7063], ["O", 0.3811, 0.3734, 0.4663], ["O", 0.3529, 0.7556, 0.7197], ["O", 0.2041, 0.9075, 0.8763], ["O", 0.7072, 0.2329, 0.5763], ["Sc", 0.0101, 0.2165, 0.7794], ["Sc", 0.7529, 0.0197, 0.7555], ["O", 0.0121, 0.6806, 0.8534], ["O", 0.4558, 0.4779, 0.6881], ["O", 0.3852, 0.8664, 0.4706], ["Sc", 0.2057, 0.5698, 0.6104], ["O", 0.1357, 0.0963, 0.9853], ["Sc", 0.9164, 0.4342, 0.6139], ["O", 0.632, 0.6288, 0.9781], ["O", 0.338, 0.6547, 0.6429], ["O", 0.5696, 0.2426, 0.8398], ["O", 0.4428, 0.0392, 0.7247], ["O", 0.0374, 0.0223, 0.6122], ["Sc", 0.6525, 0.6065, 0.5505], ["Sc", 0.7966, 0.5288, 0.7812], ["Sc", 0.8574, 0.1235, 0.9237], ["O", 0.1978, 0.1673, 0.8892], ["Sc", 0.2305, 0.0272, 0.824], ["O", 0.2124, 0.2184, 0.5707], ["O", 0.0274, 0.5731, 0.5917], ["O", 0.979, 0.7967, 0.5531], ["Sc", 0.0611, 0.4112, 0.6987], ["Sc", 0.7547, 0.2487, 0.839], ["Mg", 0.1387, 0.7424, 0.8898], ["O", 0.4161, 0.027, 0.8824], ["Sc", 0.3209, 0.1397, 0.5228], ["Mg", 0.4905, 0.1477, 0.7752], ["O", 0.2431, 0.1812, 0.6582], ["Sc", 0.7249, 0.7911, 0.6897], ["O", 0.2724, 0.9255, 0.7753], ["Sc", 0.5822, 0.0295, 0.8611], ["Sc", 0.5511, 0.4271, 0.8473], ["Sc", 0.6077, 0.3292, 0.6149], ["O", 0.9634, 0.9973, 0.8988], ["O", 0.4835, 0.0738, 0.4935], ["Sc", 0.4508, 0.8736, 0.753], ["O", 0.8279, 0.1599, 0.7912], ["O", 0.8724, 0.8658, 0.4687], ["O", 0.7871, 0.4808, 0.9408], ["Sc", 0.3495, 0.3278, 0.6809], ["O", 0.6021, 0.8522, 0.8728], ["O", 0.7217, 0.7029, 0.4972], ["Sc", 0.6232, 0.7112, 0.9111], ["Sc", 0.558, 0.0621, 0.6733], ["O", 0.9274, 0.528, 0.673], ["Sc", 0.0879, 0.5346, 0.8189], ["Sc", 0.0649, 0.3018, 0.8819], ["O", 0.7476, 0.3705, 0.6525], ["Sc", 0.6617, 0.8098, 0.8099], ["O", 0.1387, 0.9319, 0.6963], ["O", 0.4898, 0.7903, 0.9502], ["O", 0.1984, 0.7845, 0.5962], ["O", 0.8189, 0.908, 0.8097], ["Mg", 0.426, 0.4172, 0.5449], ["O", 0.585, 0.0108, 0.7992], ["O", 0.9049, 0.7881, 0.6645], ["Mg", 0.3439, 0.8115, 0.5553], ["O", 0.0549, 0.0473, 0.8071], ["O", 0.4755, 0.2407, 0.9364], ["O", 0.482, 0.2268, 0.6484], ["O", 0.4218, 0.2837, 0.7419], ["O", 0.9809, 0.3128, 0.5647], ["O", 0.4454, 0.2351, 0.5541], ["O", 0.0458, 0.7976, 0.9443], ["O", 0.1453, 0.6664, 0.6953], ["O", 0.9217, 0.2177, 0.8659], ["Sc", 0.6079, 0.1118, 0.5427], ["O", 0.2206, 0.4457, 0.6544], ["Mg", 0.8167, 0.8344, 0.5316], ["O", 0.3499, 0.9669, 0.6526], ["O", 0.9733, 0.5444, 0.7715], ["O", 0.9871, 0.2407, 0.9465], ["O", 0.315, 0.4584, 0.9606], ["O", 0.2249, 0.4236, 0.7328], ["Mg", 0.7835, 0.2758, 0.7101], ["O", 0.5036, 0.7398, 0.5752], ["O", 0.6565, 0.9213, 0.6548], ["O", 0.4935, 0.5049, 0.7958], ["Mg", 0.9773, 0.9507, 0.6668], ["O", 0.4815, 0.7683, 0.8036], ["O", 0.799, 0.7114, 0.9107], ["O", 0.2905, 0.9915, 0.5573], ["O", 0.5385, 0.4808, 0.5905], ["O", 0.2785, 0.9438, 0.9576], ["O", 0.6455, 0.8576, 0.743], ["Sc", 0.9739, 0.679, 0.7138], ["O", 0.6978, 0.9584, 0.5439], ["Mg", 0.5266, 0.424, 0.7422], ["O", 0.1469, 0.6142, 0.9826], ["O", 0.7143, 0.2141, 0.4939], ["Sc", 0.3652, 0.1052, 0.6102], ["Mg", 0.2034, 0.7634, 0.7577], ["Sc", 0.62, 0.872, 0.593], ["Mg", 0.9034, 0.0385, 0.8391], ["Sc", 0.7432, 0.5256, 0.6863], ["O", 0.5316, 0.5799, 0.8828], ["O", 0.6596, 0.127, 0.9796], ["Sc", 0.0926, 0.1928, 0.6161], ["O", 0.3112, 0.6894, 0.8872], ["O", 0.1708, 0.1734, 0.7479], ["O", 0.2179, 0.7424, 0.5085], ["O", 0.7711, 0.6657, 0.8215], ["O", 0.7938, 0.6527, 0.7308], ["Sc", 0.1381, 0.3599, 0.536], ["O", 0.8126, 0.9661, 0.962], ["Sc", 0.1034, 0.9257, 0.5627], ["O", 0.5282, 0.036, 0.5977], ["O", 0.9453, 0.3113, 0.7326], ["O", 0.2582, 0.4776, 0.558], ["O", 0.7835, 0.4739, 0.5644], ["O", 0.899, 0.0027, 0.7202], ["Sc", 0.2675, 0.3, 0.778], ["Sc", 0.816, 0.3197, 0.5365], ["Sc", 0.2543, 0.8144, 0.6592], ["O", 0.3432, 0.1672, 0.8156], ["O", 0.0543, 0.0059, 0.5048], ["O", 0.376, 0.3975, 0.8674], ["O", 0.1131, 0.3363, 0.8156], ["O", 0.0073, 0.3139, 0.6489], ["Mg", 0.3734, 0.53, 0.9101], ["Mg", 0.0431, 0.9573, 0.752], ["O", 0.2347, 0.6251, 0.798], ["O", 0.6727, 0.1394, 0.7143], ["Mg", 0.9208, 0.7634, 0.8098], ["O", 0.8769, 0.3638, 0.4686], ["Mg", 0.8904, 0.8504, 0.924], ["O", 0.7525, 0.4311, 0.84], ["Mg", 0.916, 0.7164, 0.6057], ["Sc", 0.3723, 0.8679, 0.9064], ["Sc", 0.3935, 0.6353, 0.8262], ["O", 0.5372, 0.5119, 0.5043], ["Mg", 0.0754, 0.6563, 0.5341], ["O", 0.6452, 0.6536, 0.6615], ["Mg", 0.4994, 0.6123, 0.6307], ["Sc", 0.3808, 0.2201, 0.8803], ["O", 0.7371, 0.1012, 0.8795], ["O", 0.7512, 0.7354, 0.5818], ["Sc", 0.8593, 0.5606, 0.8827], ["O", 0.1984, 0.2429, 0.4879], ["O", 0.7016, 0.422, 0.7388], ["O", 0.0587, 0.5081, 0.4974], ["O", 0.0144, 0.4681, 0.8785]]}, "structure_after_r2scan": {"lattice_angstrom": [[11.229, 0.0, 0.0], [0.0, 11.229, 0.0], [0.0, 0.0, 31.279]], "sites_fractional": [["Ge", 0.9867, 0.9694, 0.4554], ["Ge", 0.2632, 0.283, 0.4403], ["Ge", 0.9792, 0.4725, 0.4498], ["Ge", 0.2603, 0.7675, 0.4551], ["Ge", 0.4698, 0.9827, 0.4487], ["Ge", 0.7598, 0.26, 0.4447], ["Ge", 0.4887, 0.4801, 0.452], ["Ge", 0.7558, 0.7608, 0.4476], ["Ge", 0.3643, 0.1204, 0.4017], ["Ge", 0.3701, 0.6228, 0.4093], ["Ge", 0.8789, 0.114, 0.4073], ["Ge", 0.8702, 0.6194, 0.4054], ["Si", 0.1191, 0.3839, 0.3993], ["Si", 0.1243, 0.8721, 0.4065], ["Si", 0.6246, 0.3777, 0.4033], ["Si", 0.6223, 0.8809, 0.4056], ["Si", 0.2412, 0.9952, 0.3589], ["Si", 0.2499, 0.5049, 0.3592], ["Si", 0.7485, 0.9992, 0.3605], ["Si", 0.7472, 0.4985, 0.3591], ["Ge", 0.9988, 0.2454, 0.3596], ["Ge", 0.0014, 0.7474, 0.3608], ["Ge", 0.4999, 0.2488, 0.3596], ["Ge", 0.4983, 0.7498, 0.3618], ["Ge", 0.1264, 0.1236, 0.3141], ["Ge", 0.3736, 0.3764, 0.3141], ["Ge", 0.1264, 0.6236, 0.3141], ["Ge", 0.3736, 0.8764, 0.3141], ["Ge", 0.6264, 0.1236, 0.3141], ["Ge", 0.8736, 0.3764, 0.3141], ["Ge", 0.6264, 0.6236, 0.3141], ["Ge", 0.8736, 0.8764, 0.3141], ["Ge", 0.0014, 0.9986, 0.2682], ["Ge", 0.2486, 0.2514, 0.2682], ["Ge", 0.0014, 0.4986, 0.2682], ["Ge", 0.2486, 0.7514, 0.2682], ["Ge", 0.5014, 0.9986, 0.2682], ["Ge", 0.7486, 0.2514, 0.2682], ["Ge", 0.5014, 0.4986, 0.2682], ["Ge", 0.7486, 0.7514, 0.2682], ["Ge", 0.3736, 0.1236, 0.2234], ["Ge", 0.3736, 0.6236, 0.2234], ["Ge", 0.8736, 0.1236, 0.2234], ["Ge", 0.8736, 0.6236, 0.2234], ["Si", 0.1264, 0.3764, 0.2234], ["Si", 0.1264, 0.8764, 0.2234], ["Si", 0.6264, 0.3764, 0.2234], ["Si", 0.6264, 0.8764, 0.2234], ["Si", 0.2486, 0.9986, 0.1795], ["Si", 0.2486, 0.4986, 0.1795], ["Si", 0.7486, 0.9986, 0.1795], ["Si", 0.7486, 0.4986, 0.1795], ["Ge", 0.0014, 0.2514, 0.1795], ["Ge", 0.0014, 0.7514, 0.1795], ["Ge", 0.5014, 0.2514, 0.1795], ["Ge", 0.5014, 0.7514, 0.1795], ["Ge", 0.1264, 0.1236, 0.1346], ["Ge", 0.3736, 0.3764, 0.1346], ["Ge", 0.1264, 0.6236, 0.1346], ["Ge", 0.3736, 0.8764, 0.1346], ["Ge", 0.6264, 0.1236, 0.1346], ["Ge", 0.8736, 0.3764, 0.1346], ["Ge", 0.6264, 0.6236, 0.1346], ["Ge", 0.8736, 0.8764, 0.1346], ["Ge", 0.0016, 0.9963, 0.0895], ["Ge", 0.2543, 0.2483, 0.0874], ["Ge", 0.9975, 0.4988, 0.0857], ["Ge", 0.2545, 0.748, 0.0904], ["Ge", 0.4993, 0.9998, 0.0885], ["Ge", 0.748, 0.2576, 0.0865], ["Ge", 0.5059, 0.4939, 0.0867], ["Ge", 0.7554, 0.7488, 0.0869], ["Ge", 0.3814, 0.1244, 0.0396], ["Ge", 0.3715, 0.6175, 0.0445], ["Ge", 0.8737, 0.122, 0.0452], ["Ge", 0.8748, 0.6259, 0.0355], ["Si", 0.1315, 0.3749, 0.0432], ["Si", 0.1342, 0.8742, 0.0474], ["Si", 0.631, 0.3819, 0.0356], ["Si", 0.6292, 0.8795, 0.0454], ["Si", 0.2363, 0.0067, 0.003], ["Si", 0.2327, 0.5142, 0.9997], ["Si", 0.7297, 0.0208, 0.0022], ["Si", 0.7292, 0.5284, 0.9883], ["Ge", 0.0273, 0.2234, 0.0012], ["Ge", 0.0415, 0.7381, 0.9977], ["Ge", 0.5222, 0.2337, 0.9906], ["Ge", 0.515, 0.738, 0.0043], ["O", 0.014, 0.7841, 0.7648], ["Sc", 0.2902, 0.5758, 0.7034], ["Sc", 0.1362, 0.0283, 0.9174], ["Sc", 0.2483, 0.0518, 0.709], ["O", 0.3768, 0.3704, 0.4662], ["O", 0.3385, 0.7537, 0.7201], ["O", 0.2048, 0.9183, 0.8738], ["O", 0.6915, 0.2372, 0.5773], ["Sc", 0.0023, 0.2219, 0.7844], ["Sc", 0.7338, 0.0228, 0.7576], ["O", 0.9997, 0.6888, 0.8559], ["O", 0.4453, 0.4792, 0.6894], ["O", 0.3806, 0.8642, 0.47], ["Sc", 0.1947, 0.5668, 0.6109], ["O", 0.1288, 0.0986, 0.9857], ["Sc", 0.9028, 0.4337, 0.615], ["O", 0.6241, 0.6316, 0.9802], ["O", 0.3246, 0.6531, 0.644], ["O", 0.5642, 0.2463, 0.8477], ["O", 0.4302, 0.0393, 0.7251], ["O", 0.0253, 0.0182, 0.6128], ["Sc", 0.6376, 0.6097, 0.552], ["Sc", 0.7756, 0.5361, 0.7846], ["Sc", 0.856, 0.1253, 0.9245], ["O", 0.1906, 0.1785, 0.891], ["Sc", 0.2136, 0.0384, 0.818], ["O", 0.1979, 0.2121, 0.572], ["O", 0.0161, 0.5713, 0.5932], ["O", 0.9682, 0.7951, 0.5531], ["Sc", 0.0516, 0.4059, 0.6988], ["Sc", 0.7482, 0.254, 0.841], ["Mg", 0.1335, 0.7531, 0.889], ["O", 0.4171, 0.0432, 0.8913], ["Sc", 0.3084, 0.1351, 0.5233], ["Mg", 0.4768, 0.1456, 0.7745], ["O", 0.2271, 0.1809, 0.6615], ["Sc", 0.7175, 0.7971, 0.6926], ["O", 0.2605, 0.9281, 0.7731], ["Sc", 0.5745, 0.0433, 0.8638], ["Sc", 0.5437, 0.4318, 0.8504], ["Sc", 0.5951, 0.3315, 0.6171], ["O", 0.9615, 0.0007, 0.8996], ["O", 0.4723, 0.0712, 0.4949], ["Sc", 0.437, 0.8704, 0.7522], ["O", 0.8141, 0.1651, 0.7916], ["O", 0.8657, 0.8669, 0.4694], ["O", 0.7793, 0.487, 0.9428], ["Sc", 0.3373, 0.3264, 0.6836], ["O", 0.5757, 0.8596, 0.8757], ["O", 0.7118, 0.706, 0.4974], ["Sc", 0.612, 0.7166, 0.9129], ["Sc", 0.5457, 0.0642, 0.6738], ["O", 0.9174, 0.5235, 0.6766], ["Sc", 0.0735, 0.5402, 0.8216], ["Sc", 0.0579, 0.3105, 0.8845], ["O", 0.7353, 0.3731, 0.6546], ["Sc", 0.6428, 0.8178, 0.8125], ["O", 0.1179, 0.9313, 0.6982], ["O", 0.4792, 0.7915, 0.9523], ["O", 0.1861, 0.7803, 0.5963], ["O", 0.8034, 0.9115, 0.8113], ["Mg", 0.4154, 0.4147, 0.5457], ["O", 0.5749, 0.0179, 0.8017], ["O", 0.8943, 0.7799, 0.6642], ["Mg", 0.3334, 0.8089, 0.556], ["O", 0.0337, 0.0455, 0.8055], ["O", 0.4708, 0.2599, 0.9396], ["O", 0.4674, 0.2277, 0.6498], ["O", 0.4141, 0.2879, 0.7448], ["O", 0.9664, 0.3132, 0.5655], ["O", 0.4298, 0.2313, 0.5553], ["O", 0.0415, 0.8001, 0.9452], ["O", 0.1325, 0.6652, 0.6976], ["O", 0.9187, 0.2233, 0.8647], ["Sc", 0.595, 0.1128, 0.5443], ["O", 0.21, 0.4446, 0.656], ["Mg", 0.8045, 0.8357, 0.5321], ["O", 0.3307, 0.9653, 0.6542], ["O", 0.9514, 0.542, 0.7773], ["O", 0.981, 0.2459, 0.9473], ["O", 0.2974, 0.4598, 0.9595], ["O", 0.2154, 0.4187, 0.7339], ["Mg", 0.7737, 0.2781, 0.713], ["O", 0.493, 0.7396, 0.5756], ["O", 0.6411, 0.9202, 0.6566], ["O", 0.4914, 0.51, 0.7977], ["Mg", 0.9613, 0.9434, 0.6659], ["O", 0.464, 0.7738, 0.805], ["O", 0.7877, 0.7192, 0.9133], ["O", 0.28, 0.9876, 0.5589], ["O", 0.5256, 0.4813, 0.5919], ["O", 0.2713, 0.9464, 0.9574], ["O", 0.6286, 0.8591, 0.7457], ["Sc", 0.9608, 0.6767, 0.7149], ["O", 0.6871, 0.9604, 0.5461], ["Mg", 0.5177, 0.4276, 0.7439], ["O", 0.1367, 0.6151, 0.9859], ["O", 0.7032, 0.2163, 0.4944], ["Sc", 0.3498, 0.1044, 0.6115], ["Mg", 0.1882, 0.7644, 0.7582], ["Sc", 0.6078, 0.8718, 0.5945], ["Mg", 0.8885, 0.0408, 0.8404], ["Sc", 0.7328, 0.5282, 0.6885], ["O", 0.5226, 0.5827, 0.8857], ["O", 0.6475, 0.127, 0.9817], ["Sc", 0.0791, 0.1889, 0.6175], ["O", 0.3025, 0.6933, 0.887], ["O", 0.1714, 0.1697, 0.7571], ["O", 0.211, 0.7402, 0.508], ["O", 0.7515, 0.6732, 0.8254], ["O", 0.7814, 0.6564, 0.7332], ["Sc", 0.1253, 0.3562, 0.5371], ["O", 0.8048, 0.971, 0.9619], ["Sc", 0.093, 0.9235, 0.5629], ["O", 0.5154, 0.0372, 0.5998], ["O", 0.9429, 0.3002, 0.7332], ["O", 0.2465, 0.4724, 0.5591], ["O", 0.7713, 0.4767, 0.5664], ["O", 0.8672, 0.9786, 0.7185], ["Sc", 0.264, 0.3079, 0.7829], ["Sc", 0.8019, 0.3236, 0.5373], ["Sc", 0.239, 0.8118, 0.6597], ["O", 0.3407, 0.1687, 0.8187], ["O", 0.0529, 0.0028, 0.504], ["O", 0.3643, 0.4044, 0.8664], ["O", 0.107, 0.3444, 0.8189], ["O", 0.9945, 0.3126, 0.649], ["Mg", 0.3625, 0.5346, 0.9108], ["Mg", 0.012, 0.9507, 0.752], ["O", 0.2228, 0.6249, 0.7983], ["O", 0.6591, 0.1426, 0.7155], ["Mg", 0.9034, 0.7654, 0.8121], ["O", 0.8694, 0.3644, 0.4695], ["Mg", 0.8864, 0.8537, 0.9252], ["O", 0.7409, 0.4363, 0.8429], ["Mg", 0.903, 0.7137, 0.605], ["Sc", 0.3744, 0.8761, 0.9054], ["Sc", 0.381, 0.6362, 0.8271], ["O", 0.5283, 0.5099, 0.5052], ["Mg", 0.0669, 0.6555, 0.5344], ["O", 0.6358, 0.6567, 0.6638], ["Mg", 0.4881, 0.6072, 0.635], ["Sc", 0.3736, 0.2263, 0.8835], ["O", 0.7376, 0.1011, 0.8798], ["O", 0.7387, 0.7371, 0.5823], ["Sc", 0.8481, 0.5672, 0.8851], ["O", 0.1917, 0.2445, 0.4891], ["O", 0.6928, 0.4237, 0.7411], ["O", 0.0496, 0.5061, 0.4985], ["O", 0.0028, 0.4756, 0.881]]}, "definitions": "The barrier for holes is the channel's valence edge less the insulator's, and that for electrons is the insulator's conduction edge less the channel's. By our own rule, the glass's valence edge passes over one filled level for every 20 anions, which in oxides usually puts it 0.2 to 0.7 eV under the highest, and with nitrogen can put it further. Its conduction edge passes over up to as many empty levels that are spread over fewer than ten atoms.", "run_times": ["r²SCAN and HSE06 on the channel's crystal in our DFT code (8 atoms): 227 s on 16 vCPUs (AMD EPYC).", "melt, quench and vibrations of the glass with PET-MAD, 6 runs (113 atoms): 2,331 to 2,720 s each on 4 vCPUs (AMD EPYC).", "r²SCAN relaxation of the glass in our DFT code, 6 runs (113 atoms): 90 to 636 s each on 16 vCPUs (AMD EPYC).", "levels of the glass in our DFT code, once with HSE06 and twice with dielectric-dependent PBE0, 6 runs (113 atoms): 336 to 521 s each on 16 vCPUs (AMD EPYC).", "melt and quench of the insulator on the channel with PET-MAD, 10 runs (238 atoms): 655 to 1,676 s each on 16 vCPUs (AMD EPYC, Intel Xeon).", "r²SCAN relaxation of the stack in our DFT code, 10 runs (238 atoms): 207 to 907 s each on 16 vCPUs (AMD EPYC, Intel Xeon)."]}